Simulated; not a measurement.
{"series": "F on Sb's site in different crystals", "what_changes": "the host, in order of its band gap", "about": "These values are gathered from the members' own records, and the series may have further members that aren't given here. A pair of members is compared in the methods that have both. The methods disagree on it if two put it in opposite orders, each by more than any stated margin, and it's otherwise too close to tell if one is within that margin. Signs are counted likewise. A percentage is null where the mean size is within the margin. Agreement between methods doesn't show that they're right.", "quantities": [{"quantity": "the donor level, at which it stops being positive, in eV below the conduction-band bottom", "methods_and_checks": ["Each member is one guest atom in a supercell at one k-point, corrected for the cell's size, and usually by a larger cell in r²SCAN, which in narrow gaps has four. With VASP its structures were searched for in PBEsol and relaxed in r²SCAN, with rVV10 where that is named. The hybrids HSE06 and DD-RSH-CAM, in our DFT code, start mainly from those and from each other's, and r²SCAN's levels are set against HSE06's band edges, so the three aren't independent. Spin–orbit coupling is left out. Where an element has several sites, members may be on different ones. A value that isn't settled is left out, and the members' own records have further doubts. On 104 measured levels r²SCAN was 14% of the gap off on average, which passed our mark. It missed on 3d metals on a site and in Ge. On 105 measured levels HSE06 was 13% of the gap off on average, which passed our mark. It missed on 3d metals on a site, on interstitials and in Ge. On 98 measured levels DD-RSH-CAM was 16% of the gap off on average, which passed our mark. It missed on 3d metals on a site, on interstitials, in Ge, on single acceptors, on interstitial hydrogen and on 3d metals. The tests of the method as it's run here weren't blind: the calculation, and our rules for which values count, were refined after results on those cases had been seen, though nothing was fitted to them. In earlier blind tests against measurement, all three passed our mark on hydrogen and missed it on single donors, and r²SCAN passed it on 3d metals and missed it on single acceptors. A level in the gap is never negative, so the tally of signs says nothing here."], "members": [{"member": "InSb (F-43m)", "note": "It is (+2/0) in each method.", "r²SCAN+rVV10": 0.26, "HSE06": 0.14, "DD-RSH-CAM": 0.32}, {"member": "GaSb (F-43m)", "note": "It is (+2/0) in HSE06. None was found in r²SCAN+rVV10 and DD-RSH-CAM.", "HSE06": 0.81}, {"member": "GaAlSb2 (P-4m2)", "note": "It is (+2/0) in each method.", "r²SCAN+rVV10": 0.83, "HSE06": 0.76, "DD-RSH-CAM": 0.92}, {"member": "Al2SbAs (P-4m2)", "note": "It is (+2/0) in each method.", "r²SCAN+rVV10": 1.14, "HSE06": 1.11, "DD-RSH-CAM": 1.18}, {"member": "Al4Sb3As (P-43m)", "note": "It is (+2/0) in each method.", "r²SCAN+rVV10": 1.13, "HSE06": 1.09, "DD-RSH-CAM": 1.14}, {"member": "Al8SbAs7 (F-43m)", "note": "It is (+2/0) in each method.", "r²SCAN": 1.0, "HSE06": 1.03, "DD-RSH-CAM": 1.12}, {"member": "AlSb (F-43m)", "note": "It is (+2/0) in each method.", "r²SCAN+rVV10": 1.4, "HSE06": 1.35, "DD-RSH-CAM": 1.4}], "agreement": {"margin": 0.05, "all methods": {"on_each_member's_sign": {"agree": 6, "disagree": 0}, "on_each_pair's_order": {"agree": 13, "disagree": 0, "too_close_to_tell": 2}}, "DD-RSH-CAM against HSE06": {"on_each_member's_sign": {"agree": 6, "disagree": 0}, "on_each_pair's_order": {"agree": 13, "disagree": 0, "too_close_to_tell": 2}, "mean_difference": 0.1, "mean_absolute_difference_as_percent_of_the_mean_size": 10.9, "mean_absolute_difference_in_changes_between_members_as_percent_of_their_mean_size": 14.0}, "r²SCAN+rVV10 against HSE06": {"on_each_member's_sign": {"agree": 5, "disagree": 0}, "on_each_pair's_order": {"agree": 9, "disagree": 0, "too_close_to_tell": 1}, "mean_difference": 0.062, "mean_absolute_difference_as_percent_of_the_mean_size": 7.0, "mean_absolute_difference_in_changes_between_members_as_percent_of_their_mean_size": 7.6}}}, {"quantity": "the acceptor level, at which it turns negative, in eV above the valence-band top", "methods_and_checks": ["Each member is one guest atom in a supercell at one k-point, corrected for the cell's size, and usually by a larger cell in r²SCAN, which in narrow gaps has four. With VASP its structures were searched for in PBEsol and relaxed in r²SCAN, with rVV10 where that is named. The hybrids HSE06 and DD-RSH-CAM, in our DFT code, start mainly from those and from each other's, and r²SCAN's levels are set against HSE06's band edges, so the three aren't independent. Spin–orbit coupling is left out. Where an element has several sites, members may be on different ones. A value that isn't settled is left out, and the members' own records have further doubts. On 104 measured levels r²SCAN was 14% of the gap off on average, which passed our mark. It missed on 3d metals on a site and in Ge. On 105 measured levels HSE06 was 13% of the gap off on average, which passed our mark. It missed on 3d metals on a site, on interstitials and in Ge. On 98 measured levels DD-RSH-CAM was 16% of the gap off on average, which passed our mark. It missed on 3d metals on a site, on interstitials, in Ge, on single acceptors, on interstitial hydrogen and on 3d metals. The tests of the method as it's run here weren't blind: the calculation, and our rules for which values count, were refined after results on those cases had been seen, though nothing was fitted to them. In earlier blind tests against measurement, all three passed our mark on hydrogen and missed it on single donors, and r²SCAN passed it on 3d metals and missed it on single acceptors. A level in the gap is never negative, so the tally of signs says nothing here."], "members": [{"member": "InSb (F-43m)", "note": "None was found in HSE06. None is counted, though there may be one, in r²SCAN+rVV10 and DD-RSH-CAM."}, {"member": "GaSb (F-43m)", "note": "It is (0/−2) in each method.", "r²SCAN+rVV10": 0.43, "HSE06": 0.45, "DD-RSH-CAM": 0.47}, {"member": "Al2SbAs (P-4m2)", "note": "None was found in each method."}, {"member": "Al4Sb3As (P-43m)", "note": "It is (0/−2) in each method.", "r²SCAN+rVV10": 1.39, "HSE06": 1.33, "DD-RSH-CAM": 1.34}, {"member": "Al8SbAs7 (F-43m)", "note": "None is counted, though there may be one, in each method."}, {"member": "AlSb (F-43m)", "note": "It is (0/−2) in each method.", "r²SCAN+rVV10": 1.14, "HSE06": 1.07, "DD-RSH-CAM": 1.07}], "agreement": {"margin": 0.05, "all methods": {"on_each_member's_sign": {"agree": 3, "disagree": 0}, "on_each_pair's_order": {"agree": 3, "disagree": 0}}, "HSE06 against r²SCAN+rVV10": {"on_each_member's_sign": {"agree": 3, "disagree": 0}, "on_each_pair's_order": {"agree": 3, "disagree": 0}, "mean_difference": -0.0367, "mean_absolute_difference_as_percent_of_the_mean_size": 5.1, "mean_absolute_difference_in_changes_between_members_as_percent_of_their_mean_size": 9.4}, "DD-RSH-CAM against r²SCAN+rVV10": {"on_each_member's_sign": {"agree": 3, "disagree": 0}, "on_each_pair's_order": {"agree": 3, "disagree": 0}, "mean_difference": -0.0267, "mean_absolute_difference_as_percent_of_the_mean_size": 5.4, "mean_absolute_difference_in_changes_between_members_as_percent_of_their_mean_size": 11.5}}}, {"quantity": "formation energy from the elements at 0 K, with the Fermi level in mid-gap, in eV", "methods_and_checks": ["The guest comes from its element at 0 K, and any atom that it replaces returns to its own, so no compound limits their chemical potentials. The Fermi level is in the middle of HSE06's gap, and each method has its own lowest charge there. The elements have r²SCAN's structures and magnetic orders in each method, but for weak moments and moves worth under 0.05 eV, and any change that r²SCAN found in a larger supercell is added in each. Unless it's noted otherwise, the r²SCAN and rev-vdW-DF2 values are VASP's, shifted by our DFT code's difference from it on single points in r²SCAN. The HSE06 value comes from the same code and supercells as its levels, with no dispersion forces. The rev-vdW-DF2 value comes from single points in VASP on r²SCAN's structures and spins, at each charge within 0.5 eV of the lowest in r²SCAN. HSE06's and rev-vdW-DF2's formation energies haven't been checked against measurements."], "members": [{"member": "InSb (F-43m)", "note": "The charge in mid-gap is 0 in r²SCAN+rVV10, +2 in HSE06, 0 in rev-vdW-DF2.", "r²SCAN+rVV10": -1.58, "HSE06": -1.36, "rev-vdW-DF2": -2.01}, {"member": "GaSb (F-43m)", "note": "The charge in mid-gap is −2 in r²SCAN+rVV10, 0 in HSE06, −2 in rev-vdW-DF2.", "r²SCAN+rVV10": -1.01, "HSE06": -0.8, "rev-vdW-DF2": -1.59}, {"member": "Al2SbAs (P-4m2)", "r²SCAN+rVV10": -2.65, "HSE06": -2.42, "rev-vdW-DF2": -2.97}, {"member": "Al4Sb3As (P-43m)", "r²SCAN+rVV10": -2.09, "HSE06": -1.85, "rev-vdW-DF2": -2.45}, {"member": "Al8SbAs7 (F-43m)", "r²SCAN": -2.22, "HSE06": -2.04, "rev-vdW-DF2": -2.68}, {"member": "AlSb (F-43m)", "r²SCAN+rVV10": -1.56, "HSE06": -1.28, "rev-vdW-DF2": -1.97}], "agreement": {"margin": 0.1, "all methods": {"on_each_member's_sign": {"agree": 6, "disagree": 0}, "on_each_pair's_order": {"agree": 14, "disagree": 0, "too_close_to_tell": 1}}, "rev-vdW-DF2 against HSE06": {"on_each_member's_sign": {"agree": 6, "disagree": 0}, "on_each_pair's_order": {"agree": 14, "disagree": 0, "too_close_to_tell": 1}, "mean_difference": -0.653, "mean_absolute_difference_as_percent_of_the_mean_size": 40.2, "mean_absolute_difference_in_changes_between_members_as_percent_of_their_mean_size": 13.6}, "r²SCAN+rVV10 against HSE06": {"on_each_member's_sign": {"agree": 5, "disagree": 0}, "on_each_pair's_order": {"agree": 9, "disagree": 0, "too_close_to_tell": 1}, "mean_difference": -0.236, "mean_absolute_difference_as_percent_of_the_mean_size": 15.3, "mean_absolute_difference_in_changes_between_members_as_percent_of_their_mean_size": 4.2}}}]}